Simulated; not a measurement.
{"formula": "Rb3Zn2MnF9", "space_group": "P-3m1", "property": "magnetic ground state among collinear orders", "method": {"name": "r²SCAN+U (U = 1.7 eV on Mn)", "program": "dft", "known_error": "On oxides and halides with a U in our tests, it told rightly whether a magnet has a net moment or is an antiferromagnet in 158 of 184, missed measured ordered moments by 0.3 μB on average, and gave an order to 10 of 11 that really have none. Its competing phases and elements may have used any of our builds. Put on one zero, their energies agreed within 0.13 meV per atom in nine of ten, but about one magnetic run in fifty ended in another state."}, "notes": ["The moments are spins alone, and a site's is that within a sphere whose radius is about 0.4 of its atom's shortest bond.", "In our tests on five chlorides and bromides, the gap in r²SCAN with a U was up to 1.5 eV too narrow. We have tested no fluoride, whose gap may be several eV too narrow.", "The nearest spins form triangles, whose three spins can't all be opposed. So a non-collinear order, which this search leaves out, may be lower."], "caution": "Some of these results are doubtful; see the notes after them.", "structure": {"cell": {"a": 5.869, "c": 7.191}, "sites": [["Rb", "1a", 0, 0, 0], ["Rb", "2d", "1/3", "2/3", 0.3318], ["Zn", "2d", "1/3", "2/3", 0.8371], ["Mn", "1b", 0, 0, 0.5], ["F", "3e", 0.5, 0, 0], ["F", "6i", 0.1701, 0.8299, 0.6715]], "relaxed_in": "r²SCAN+U (U = 1.7 eV on Mn)", "starting_structure": "a calculated one from the Alexandria database"}, "values": {"magnetic_order": "antiferromagnetic", "kind_of_order_is_decided_in_this_method": true, "net_moment_μB_per_formula_unit": 0.0, "site_moments_μB": {"Mn": [4.27, -4.27]}, "list_of_orders": [{"order": "the ground state's order (spins opposed in 2/3 of the Mn–Mn pairs at 5.87 Å and all at 7.19 Å)", "energy_meV_per_magnetic_atom": -1.3}, {"order": "spins opposed in 2/3 of the Mn–Mn pairs at 5.87 Å and none at 7.19 Å", "energy_meV_per_magnetic_atom": -1.3}, {"order": "spins opposed in none of the Mn–Mn pairs at 5.87 Å and all at 7.19 Å", "energy_meV_per_magnetic_atom": 0.0}, {"order": "parallel spins", "energy_meV_per_magnetic_atom": 0}]}, "ground_state": {"method": "r²SCAN+U", "program": "dft", "energy_above_hull_meV_per_atom": 0}, "notes_on_the_results": {"notes": ["By their coarse meshes of k-points, the list's energies can be several meV off.", "Spins are opposed in 2/3 of the Mn–Mn pairs at 5.87 Å and in all at 7.19 Å. The spins form alternating (011) layers, 4.2 Å apart.", "This is the lowest state found from four collinear starts. The list's distances and energies, per Mn, are from rougher runs with fewer k-points, on the structure relaxed from parallel spins. With the full k-points, and relaxed only where that promised a gain, this state lies 1.3 meV per Mn below parallel spins. Relaxing this order promised next to no gain, so its structure is the one to which the parallel start relaxed."]}}